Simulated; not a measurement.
{"step": "cyclo[C(CH3)(NCH3)N(CH3)SiH]* → SiHN(C(CH3)(NCH3))(CH3)*", "face": "Co(0001)", "about": "Part of a network of reactions for the thermal atomic layer deposition of Co on itself. The slab was cut from the crystal at rev-vdW-DF2's lattice (a = 2.478, c = 4.003 Å), and is 6.0 Å thick, with its lowest 50% of atoms held. It's a magnet in rev-vdW-DF2, with up to 1.7 μB on an atom, and the learned potentials that proposed its structures take no spin. In rev-vdW-DF2's tests of this slab with Cl, CO and an adatom, a finer k-mesh than the energies' moved an energy of adsorption by up to 0.02 eV (1.2%), a wider cell (where the site was the same) by 0.01 eV (0.7%), and more held layers by 0.02 eV (0.9%), where the percentages are of those energies' mean size. r²SCAN+rVV10 makes the clean slab a stronger magnet than rev-vdW-DF2 does (1.80 μB an atom against 1.67), and can stand apart on it: counted from CH₄ and H₂, it puts a C atom 0.67 eV higher, against at most 0.13 on the pure metals without spin.", "method": "Plane-wave PAW DFT in our DFT code. rev-vdW-DF2 made the structures and vibrations, from starts that learned potentials proposed, and r²SCAN+rVV10, optB88-vdW and RPBE are single points on those structures. optB88-vdW is close kin to rev-vdW-DF2, so their agreement shows little, and RPBE has no dispersion, so it binds large fragments too weakly. A star marks what is adsorbed. Each fragment is alone in its cell on a clean face, where a film that grows is crowded and rough. Energies are electronic, with no zero-point energy unless they say so. The slab is Co64, with its lowest 32 atoms held, in a cell of 0.85 nm² by 25 Å, with a dipole correction. Its k-mesh is 2×2 shifted for structures and 3×3 shifted for energies, which are extrapolated from a Gaussian smearing of 0.2 eV. Each energy had a search for lower electronic states. rev-vdW-DF2's also tested for a magnet, and the other methods have spin only where it found one. Wavenumbers are with the slab held still, so by the reduced mass the stretch of a bond to one of its atoms is too low, by up to about half where that atom is much the lighter. Reactants and products are each at their lowest found, and apart, from runs that aren't among those timed here. Atoms count as bonded within 1.22 times the sum of their covalent radii plus 0.1 Å, and hollows of different stacking aren't told apart.", "search": "The learned potential PET-MAD began 36 scans and 80 guesses with the bonds half made, and refined the lowest, which it also tried at 24 other places. Another learned potential climbed from 32 copies of the lowest tops. A second search began from a low pose of cyclo[C(CH3)(NCH3)N(CH3)SiH]* that DFT had relaxed. DFT tried 2 of the lowest paths, and a lower one may exist. Moves between sites and conformers are taken to be faster than the step. One calculator jumped between all these structures, which is the likely cause of any warning on its trajectory's energy.", "known_errors": ["Against 15 barriers of small molecules on Ru, Rh, Ir and NiAl, derived from measurements (three are those of functionals that match molecular beams, one of them RPBE), the mean absolute error was 0.41 eV (46% of the mean size) in rev-vdW-DF2, 0.50 (55%) in r²SCAN+rVV10, 0.35 (39%) in optB88-vdW and 0.16 (18%) in RPBE. On average rev-vdW-DF2 put the 7 from the gas 0.56 eV (77%) too low, the 5 splittings on the surface 0.29 eV (31%) too low and the 3 recombinations 0.28 eV (22%) too high. In rev-vdW-DF2, 29 differences between them of over 0.2 eV (0.87 on average) were 58% off, and 86% had the right sign. So rev-vdW-DF2 missed our pass mark (0.2 eV and 25%, with differences under 50% off and 85% right in sign). RPBE met it. Trends between faces are barely tested. No measured case had a halogen, a precursor or a large ligand, or was on Mo or a silicide.", "A random 162 steps were searched again on PET-MAD alone, about three times as hard and from another seed. In rev-vdW-DF2 its top was over 0.1 eV lower (about 14% of a typical barrier) in 24, and that much higher in 11. Only 10 of the lower ones were converged saddles that lead to the products, and those were at most 0.5 eV lower.", "As a test of the program alone, VASP made r²SCAN+rVV10 single points on the same structures for 1099 steps of smaller fragments without spin. Its barriers differed from our DFT code's by a mean 0.004 eV (0.6% of their mean size), and by at most 0.03."], "outcome": "On the lowest proposed path DFT found no saddle, and its start relaxed straight to the products. The top is no stationary point: DFT relaxed it with its reacting coordinates held where PET-MAD's path was highest, and with springs on any other bond within the adsorbate that was about to part. Its distances from the slab were held too, as a first relaxation slid away from that point or was otherwise unsound.", "top_above_the_reactants_eV": {"r²SCAN+rVV10": 0.43, "optB88-vdW": 0.29, "RPBE": 0.47}, "reaction_energy_eV": {"rev-vdW-DF2": -0.66, "r²SCAN+rVV10": -0.77, "optB88-vdW": -0.78, "RPBE": -0.88, "range": "0.22 eV, 28% of their mean size (0.12 eV without RPBE)", "signs": "agree"}, "rates": {"about": "By transition-state theory, at kT/h over the highest in free energy of the top and the two sides, with no tunnelling, diffusion or count of equivalent paths. Where two fragments meet, a constant is per site, and is to be multiplied by both coverages. The adsorbate's atoms vibrate harmonically on a rigid slab, with imaginary modes and those under 50 cm⁻¹ raised to that, which understates the entropy of what is loosely bound.", "°C": [200, 300, 400], "forward": {"rev-vdW-DF2_zero_point_change_to_the_top_eV": 0.05, "rev-vdW-DF2_prefactor_over_the_top_at_300_°C_per_s": "2.7e+12", "log10_rate_constant_per_s": {"rev-vdW-DF2": [8.0, 8.8, 9.3], "r²SCAN+rVV10": [7.4, 8.3, 8.9], "optB88-vdW": [8.9, 9.5, 9.9], "RPBE": [7.0, 7.9, 8.6], "range": [1.9, 1.6, 1.3], "range_without_RPBE": [1.5, 1.2, 1.0]}}, "backward": {"rev-vdW-DF2_zero_point_change_to_the_top_eV": -0.06, "rev-vdW-DF2_prefactor_over_the_top_at_300_°C_per_s": "1.4e+12", "log10_rate_constant_per_s": {"rev-vdW-DF2": [1.8, 3.6, 4.9], "r²SCAN+rVV10": [-0.1, 2.1, 3.6], "optB88-vdW": [1.3, 3.2, 4.6], "RPBE": [-1.6, 0.8, 2.5], "range": [3.4, 2.8, 2.4], "range_without_RPBE": [1.9, 1.5, 1.3]}}}, "in_rev-vdW-DF2": {"apart": {"cyclo[C(CH3)(NCH3)N(CH3)SiH]*": "N to 2 Co; C to 1 Co; Si to 3 Co; H to 1 Co", "SiHN(C(CH3)(NCH3))(CH3)*": "N to 1 Co (×2); Si to 3 Co"}, "along_the_path": {"top": {"eV_against_the_top_on_the_structures_mesh": 0.0, "parting_C6–Si11_Å": 2.65, "bonded": "N to 1 Co (×2); C to 1 Co; Si to 3 Co"}, "after": {"eV_against_the_top_on_the_structures_mesh": -0.78, "parting_C6–Si11_Å": 2.99, "bonded": "N to 2 Co; C to 1 Co; Si to 3 Co; N to 1 Co"}}, "at_the_top": {"bonds_to_the_slab_Å": {"N5–Co(s)": [1.84], "C6–Co(s)": [2.17], "Si11–Co(s)": [2.13, 2.36, 2.44], "N13–Co(s)": [2.03]}, "own_bonds_Å": {"C1–N5": 1.45, "N5–C6": 1.4, "C6–C7": 1.52, "Si11–H12": 1.51, "C6–N13": 1.47, "Si11–N13": 1.86, "N13–C14": 1.48}, "bader_charge_e": -0.16, "bader_charges_e": {"C1": 0.34, "N5": -1.02, "C6": 0.53, "C7": 0.01, "Si11": 1.52, "N13": -1.29, "C14": 0.29}, "work_function_eV": {"clean": 5.21, "with_it": 3.96}, "d_band_centre_of_the_bonded_atoms_when_clean_eV": -1.39, "moment_of_the_cell_μB": {"clean": 106.89, "with_it": 104.46}, "largest_move_of_a_slab_atom_Å": 0.22, "wavenumbers_cm-1": "50i 51 112 128 169 177 204 216 224 244 263 287 302 349 375 408 471 499 574 633 725 753 853 979 993 1038 1052 1074 1092 1123 1146 1222 1348 1372 1385 1401 1408 1423 1423 1431 1435 2049 2837 2894 2903 2909 2953 2984 2987 3019 3021", "structure_Å": "C1 0.00 0.00 2.75; H2 0.29 -1.03 2.50; H3 -0.34 0.01 3.80; H4 0.91 0.63 2.68; N5 -1.06 0.42 1.86; C6 -1.70 1.65 2.00; C7 -1.11 2.59 3.05; H8 -1.19 2.14 4.06; H9 -1.60 3.57 3.07; H10 -0.04 2.77 2.85; Si11 -3.82 3.22 1.72; H12 -4.12 3.70 3.11; N13 -3.16 1.50 2.01; C14 -3.72 0.67 3.09; H15 -3.28 -0.34 3.06; H16 -4.81 0.59 2.94; H17 -3.53 1.13 4.08; Co(s) -0.83 0.59 0.05; Co(s) -1.99 2.76 0.16; Co(s) -3.34 4.84 0.07; Co(s) -4.76 2.76 -0.13; Co(s) -3.45 0.71 0.16"}}, "run_times": ["a search for a fragment's poses with the learned potential PET-MAD (81 atoms): 1,121 s on 16 vCPUs (Intel Xeon).", "a search for a step's saddles with the learned potential PET-MAD, 2 runs (81 atoms): 979 to 1,775 s each on 16 vCPUs (Intel Xeon).", "rev-vdW-DF2 search for a saddle and its ends in our DFT code, with the learned potential PET-MAD choosing the steps, 4 runs (81 atoms): 183 to 15,871 s each on 16 vCPUs (AMD EPYC, Intel Xeon).", "rev-vdW-DF2 relaxation of a slab in our DFT code (64 atoms): 82 s on 16 vCPUs (Intel Xeon).", "rev-vdW-DF2 single point on a slab in our DFT code, with a search for lower electronic states, 3 runs (64 to 81 atoms): 125 to 431 s each on 16 vCPUs (AMD EPYC, Intel Xeon).", "r²SCAN+rVV10 single point on a slab in our DFT code, with a search for lower electronic states, 2 runs (64 to 81 atoms): 301 to 574 s each on 16 vCPUs (AMD EPYC, Intel Xeon).", "optB88-vdW single point on a slab in our DFT code, with a search for lower electronic states, 2 runs (64 to 81 atoms): 136 to 374 s each on 16 vCPUs (AMD EPYC, Intel Xeon).", "RPBE single point on a slab in our DFT code, with a search for lower electronic states, 2 runs (64 to 81 atoms): 103 to 204 s each on 16 vCPUs (AMD EPYC, Intel Xeon).", "searches for saddles and their ends with a learned potential, and not DFT (81 atoms): 23 s on one shared H100.", "rev-vdW-DF2 relaxation of a held top in our DFT code, with the learned potential PET-MAD choosing the steps (81 atoms): 133 s on 16 vCPUs (AMD EPYC).", "rev-vdW-DF2 force constants of an adsorbate by finite differences in our DFT code, 3 runs (81 atoms): 1,049 to 2,289 s each on 16 vCPUs (Intel Xeon)."]}